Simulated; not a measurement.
{"formula": "Sc3C2", "space_group": "R-3c", "property": "magnetic moments under pressure", "method": {"name": "r²SCAN, from cells of slightly less and more volume with the shape and atoms relaxed, at 0 K", "program": "dft", "known_error": "In our tests of r²SCAN on three strongly magnetic metals, the net moment's fall with pressure was within 12% of the measured one in two of them, but three times too small in YFe₂, and in 29 crystals whose d ln m/d ln V was 1 or more, another meta-GGA found no magnetic order in half, and typically differed by a factor of two in the rest."}, "caution": "The crystal's structure or ground state is in some doubt; see the notes after the results.", "structure": {"cell": {"a": 5.719, "c": 16.168}, "sites": [["Sc", "18e", 0.3105, 0, 0.25], ["C", "12c", 0, 0, 0.1544]], "relaxed_in": "r²SCAN", "starting_structure": "a calculated one from the Alexandria database"}, "values": {"log_moment_slope_with_log_volume": 2.56, "hydrostatic_bulk_modulus_GPa": 131}, "ground_state": {"method": "r²SCAN", "program": "dft", "energy_above_hull_meV_per_atom": 74, "magnetic_order": "ferromagnetic", "kind_of_order_is_decided_in_this_method": false}, "notes_on_the_results": {"notes": ["With 2% less and more volume (steps of 0.02 in ln V), and the shape and atoms relaxed, in the same magnetic order, the pressure changes by +2.72 and −2.52 GPa, which is a bulk modulus of 131 GPa. Each 1% of volume changes a by 0.33% and c by 0.33%.", "The integral of the spin density's size, which is 0.16 μB per atom, changes by −5.85% when squeezed and by +4.38% when stretched, so d ln m/d ln V is 2.56. The net moment changes by −0.044 and +0.033 μB per formula unit.", "The remaining notes are on the crystal's structure and ground state.", "Another structure of this formula, one from Alexandria in space group P-3m1, lies 48 meV per atom below the crystal.", "The magnetic order is undecided, since the lowest states are too close to rank with confidence. DFT often gives a metal weak moments that the real one lacks, so this one's may not be real."]}, "run_times": {"this_property": ["r²SCAN relaxation in a fixed cell, 7 runs (10 atoms, 675 k-points, spin-polarised): from 12 s (1 step) to 23 s (3 steps) on 16 vCPUs (AMD EPYC), summing to 1.9 min."]}}